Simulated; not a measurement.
{"step": "Si(CH3)2(OCH(CH2N(CH3)2)(CH3))* → dmap* + Si(CH3)2*", "abbreviations": {"dmap": "1-dimethylamino-2-propoxide, C5H12NO"}, "face": "Ni(111)", "about": "Part of a network of reactions for the thermal atomic layer deposition of Ni on itself. The slab was cut from the crystal at rev-vdW-DF2's lattice (a = 3.497 Å), and is 6.1 Å thick, with its lowest 50% of atoms held. It's a magnet in rev-vdW-DF2, with up to 0.7 μB on an atom, and the learned potentials that proposed its structures take no spin. In rev-vdW-DF2's tests of this slab with Cl, CO and an adatom, a finer k-mesh than the energies' moved an energy of adsorption by up to 0.01 eV (0.8%), a wider cell (where the site was the same) by 0.007 eV (0.4%), and more held layers by 0.01 eV (0.6%), where the percentages are of those energies' mean size. r²SCAN+rVV10 makes the clean slab a stronger magnet than rev-vdW-DF2 does (0.81 μB an atom against 0.65), and can stand apart on it: counted from CH₄ and H₂, it puts a C atom 0.48 eV higher, against at most 0.13 on the pure metals without spin.", "method": "Plane-wave PAW DFT in our DFT code. rev-vdW-DF2 made the structures and vibrations, from starts that learned potentials proposed, and r²SCAN+rVV10, optB88-vdW and RPBE are single points on those structures. optB88-vdW is close kin to rev-vdW-DF2, so their agreement shows little, and RPBE has no dispersion, so it binds large fragments too weakly. A star marks what is adsorbed. Each fragment is alone in its cell on a clean face, where a film that grows is crowded and rough. Energies are electronic, with no zero-point energy unless they say so. The slab is Ni100, with its lowest 50 atoms held, in a cell of 1.32 nm² by 25 Å, with a dipole correction. Its k-mesh is 2×2 shifted for structures and 2×2 shifted for energies, which are extrapolated from a Gaussian smearing of 0.2 eV. Each energy had a search for lower electronic states. rev-vdW-DF2's also tested for a magnet, and the other methods have spin only where it found one. Wavenumbers are with the slab held still, so by the reduced mass the stretch of a bond to one of its atoms is too low, by up to about half where that atom is much the lighter. Reactants and products are each at their lowest found, and apart, from runs that aren't among those timed here. Atoms count as bonded within 1.22 times the sum of their covalent radii plus 0.1 Å, and hollows of different stacking aren't told apart.", "search": "The learned potential PET-MAD began 18 scans and 40 guesses with the bonds half made, and refined the lowest, which it also tried at 24 other places. Another learned potential climbed from 32 copies of the lowest tops. DFT tried 4 of the lowest paths, and a lower one may exist. Moves between sites and conformers are taken to be faster than the step. One calculator jumped between all these structures, which is the likely cause of any warning on its trajectory's energy.", "known_errors": ["Against 15 barriers of small molecules on Ru, Rh, Ir and NiAl, derived from measurements (three are those of functionals that match molecular beams, one of them RPBE), the mean absolute error was 0.41 eV (46% of the mean size) in rev-vdW-DF2, 0.50 (55%) in r²SCAN+rVV10, 0.35 (39%) in optB88-vdW and 0.16 (18%) in RPBE. On average rev-vdW-DF2 put the 7 from the gas 0.56 eV (77%) too low, the 5 splittings on the surface 0.29 eV (31%) too low and the 3 recombinations 0.28 eV (22%) too high. In rev-vdW-DF2, 29 differences between them of over 0.2 eV (0.87 on average) were 58% off, and 86% had the right sign. So rev-vdW-DF2 missed our pass mark (0.2 eV and 25%, with differences under 50% off and 85% right in sign). RPBE met it. Trends between faces are barely tested. No measured case had a halogen, a precursor or a large ligand, or was on Mo or a silicide.", "A random 162 steps were searched again on PET-MAD alone, about three times as hard and from another seed. In rev-vdW-DF2 its top was over 0.1 eV lower (about 14% of a typical barrier) in 24, and that much higher in 11. Only 10 of the lower ones were converged saddles that lead to the products, and those were at most 0.5 eV lower.", "As a test of the program alone, VASP made r²SCAN+rVV10 single points on the same structures for 1099 steps of smaller fragments without spin. Its barriers differed from our DFT code's by a mean 0.004 eV (0.6% of their mean size), and by at most 0.03."], "outcome": "The top is a saddle that was converged on DFT's forces, with a negative curvature along its mode. DFT relaxations from its two sides gave the structures before and after it. Those could stop at 0.05 eV/Å, so either may be a shelf and no true minimum.", "top_above_the_reactants_eV": {"rev-vdW-DF2": 0.78, "r²SCAN+rVV10": 0.83, "optB88-vdW": 0.82, "RPBE": 0.85, "range": "0.07 eV, 9% of their mean size (0.05 eV without RPBE)"}, "reaction_energy_eV": {"rev-vdW-DF2": 0.14, "r²SCAN+rVV10": 0.01, "optB88-vdW": 0.2, "RPBE": 0.05, "range": "0.19 eV, of values near zero (0.19 eV without RPBE)", "signs": "too near zero to tell"}, "rates": {"about": "By transition-state theory, at kT/h over the highest in free energy of the top and the two sides, with no tunnelling, diffusion or count of equivalent paths. Where two fragments meet, a constant is per site, and is to be multiplied by both coverages. The adsorbate's atoms vibrate harmonically on a rigid slab, with imaginary modes and those under 50 cm⁻¹ raised to that, which understates the entropy of what is loosely bound.", "°C": [200, 300, 400], "forward": {"rev-vdW-DF2_zero_point_change_to_the_top_eV": -0.06, "rev-vdW-DF2_prefactor_over_the_top_at_300_°C_per_s": "1.1e+13", "log10_rate_constant_per_s": {"rev-vdW-DF2": [5.3, 6.7, 7.7], "r²SCAN+rVV10": [4.8, 6.3, 7.3], "optB88-vdW": [4.9, 6.3, 7.4], "RPBE": [4.6, 6.1, 7.2], "range": [0.7, 0.6, 0.5], "range_without_RPBE": [0.5, 0.4, 0.4]}}, "backward": {"rev-vdW-DF2_zero_point_change_to_the_top_eV": -0.02, "rev-vdW-DF2_prefactor_over_the_top_at_300_°C_per_s": "1.5e+12", "log10_rate_constant_per_s": {"rev-vdW-DF2": [5.6, 6.7, 7.6], "r²SCAN+rVV10": [3.6, 5.1, 6.2], "optB88-vdW": [5.8, 7.0, 7.7], "RPBE": [3.9, 5.4, 6.4], "range": [2.2, 1.9, 1.5], "range_without_RPBE": [2.2, 1.9, 1.5]}}}, "in_rev-vdW-DF2": {"apart": {"Si(CH3)2(OCH(CH2N(CH3)2)(CH3))*": "N to 1 Ni; O to 1 Ni; Si to 1 Ni", "dmap*": "O to 3 Ni; N to 1 Ni", "Si(CH3)2*": "Si to 3 Ni"}, "along_the_path": {"before": {"eV_against_the_top_on_the_structures_mesh": -0.79, "parting_O19–Si20_Å": 1.74, "bonded": "N to 1 Ni; O to 1 Ni; Si to 2 Ni"}, "top": {"eV_against_the_top_on_the_structures_mesh": 0.0, "parting_O19–Si20_Å": 2.49, "bonded": "N to 1 Ni; O to 1 Ni; Si to 3 Ni"}, "after": {"eV_against_the_top_on_the_structures_mesh": -0.54, "parting_O19–Si20_Å": 4.22, "bonded": "N to 1 Ni; O to 3 Ni; Si to 3 Ni"}}, "at_the_top": {"bonds_to_the_slab_Å": {"N10–Ni(s)": [2.13], "O19–Ni(s)": [1.96], "Si20–Ni(s)": [2.23, 2.39, 2.53]}, "own_bonds_Å": {"C1–C5": 1.53, "C5–C7": 1.53, "C7–N10": 1.5, "N10–C11": 1.48, "N10–C15": 1.49, "C5–O19": 1.43, "Si20–C21": 1.9, "Si20–C25": 1.9}, "bader_charge_e": -0.01, "bader_charges_e": {"C1": 0.01, "C5": 0.5, "C7": 0.26, "N10": -0.91, "C11": 0.29, "C15": 0.28, "O19": -1.05, "Si20": 1.78, "C21": -0.69, "C25": -0.7}, "work_function_eV": {"clean": 5.34, "with_it": 4.01}, "d_band_centre_of_the_bonded_atoms_when_clean_eV": -1.46, "moment_of_the_cell_μB": {"clean": 64.57, "with_it": 63.44}, "largest_move_of_a_slab_atom_Å": 0.24, "wavenumbers_cm-1": "160i 63 69 75 89 111 125 136 151 166 176 190 201 214 219 220 231 241 307 313 341 355 360 451 482 496 540 631 634 685 715 728 799 822 835 883 905 971 998 1027 1061 1075 1108 1143 1155 1202 1208 1213 1253 1275 1321 1342 1358 1374 1377 1386 1388 1392 1403 1408 1416 1421 1428 1436 1439 1443 2800 2872 2878 2879 2892 2909 2917 2924 2960 2983 2991 2993 2994 2996 2998 3015 3033 3042", "structure_Å": "C1 0.00 0.00 3.50; H2 -0.42 -0.22 4.49; H3 -0.82 0.26 2.81; H4 0.66 0.87 3.58; C5 0.78 -1.19 2.94; H6 1.57 -1.47 3.67; C7 -0.18 -2.37 2.81; H8 -1.03 -2.10 2.15; H9 -0.61 -2.52 3.83; N10 0.33 -3.71 2.36; C11 1.63 -4.02 2.97; H12 1.58 -3.93 4.08; H13 2.40 -3.34 2.58; H14 1.91 -5.05 2.71; C15 -0.65 -4.72 2.84; H16 -0.36 -5.72 2.48; H17 -1.66 -4.48 2.46; H18 -0.67 -4.72 3.95; O19 1.45 -0.79 1.74; Si20 3.84 -0.11 1.87; C21 3.55 1.29 3.13; H22 2.96 2.11 2.71; H23 4.54 1.68 3.42; H24 3.05 0.90 4.03; C25 4.40 -1.53 3.00; H26 5.38 -1.22 3.39; H27 3.72 -1.65 3.86; H28 4.54 -2.50 2.50; Ni(s) 0.43 -3.91 0.24; Ni(s) 1.68 -1.80 0.06; Ni(s) 5.37 0.37 0.10; Ni(s) 4.16 -1.78 0.00; Ni(s) 2.95 0.41 -0.11"}}, "notes": ["Whatever has over nine atoms other than H is in a wider cell than the rest. Each energy is taken against its own cell's clean slab."], "run_times": ["a search for a fragment's poses with the learned potential PET-MAD (128 atoms): 959 s on 16 vCPUs (AMD EPYC).", "a search for a step's saddles with the learned potential PET-MAD (128 atoms): 2,276 s on 16 vCPUs (AMD EPYC).", "rev-vdW-DF2 search for a saddle and its ends in our DFT code, with the learned potential PET-MAD choosing the steps, 2 runs (128 atoms): 2,003 to 11,850 s each on 16 vCPUs (Intel Xeon).", "rev-vdW-DF2 relaxation of a slab in our DFT code (100 atoms): 535 s on 16 vCPUs (Intel Xeon).", "rev-vdW-DF2 single point on a slab in our DFT code, with a search for lower electronic states, 3 runs (100 to 128 atoms): 339 to 820 s each on 16 vCPUs (AMD EPYC, Intel Xeon).", "r²SCAN+rVV10 single point on a slab in our DFT code, with a search for lower electronic states, 2 runs (100 to 128 atoms): 732 to 799 s each on 16 vCPUs (AMD EPYC, Intel Xeon).", "optB88-vdW single point on a slab in our DFT code, with a search for lower electronic states, 2 runs (100 to 128 atoms): 432 to 526 s each on 16 vCPUs (AMD EPYC, Intel Xeon).", "RPBE single point on a slab in our DFT code, with a search for lower electronic states, 2 runs (100 to 128 atoms): 327 to 389 s each on 16 vCPUs (AMD EPYC, Intel Xeon).", "searches for saddles and their ends with a learned potential, and not DFT (128 atoms): 23 s on one shared H100.", "rev-vdW-DF2 force constants of an adsorbate by finite differences in our DFT code, 5 runs (128 atoms): 1,501 to 5,086 s each on 16 vCPUs (AMD EPYC, Intel Xeon)."]}